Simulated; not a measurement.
{"formula": "NaCr(CO3)(PO4)", "space_group": "P2_1", "property": "magnetic ordering temperature, exchange couplings and magnons", "method": {"name": "r²SCAN+U (U = 1 eV on Cr) fit to collinear orders' energies, with a classical Monte Carlo", "program": "The DFT code and UppASD 6.0.2", "known_error": "On oxides and fluorides with a U it was mostly too low, and came within a quarter of the measured ordering temperature for 7 of 9 in our first test but only 1 of 11 in a second, where it gave 0.1 to 2 times the measured one, and it was far too high for a ferromagnetic iodide."}, "notes": ["These values belong to the calculated collinear order, which may well not be the real one, and another order would have others.", "The couplings are from the energies of collinear orders, with the relaxed crystal held. 16 runs were made, in cells of up to 44 atoms. The k-meshes have 36 to 72 points.", "The Curie–Weiss temperature is much rougher than an ordering temperature, and can have the wrong sign where couplings compete.", "A coupling's neighbours are the number of such pairs that an atom of its first site has, on average.", "With the same couplings, quantum spins S would have mean-field and Curie–Weiss temperatures (S + 1)/S times as large as these classical ones.", "With a U the couplings and magnons may still be too strong. Classical spins order too low, which can hide that in the temperature.", "The remaining notes are on the crystal's structure and ground state.", "r²SCAN+U can choose the wrong magnetic order, or give one to a crystal that really has none."], "caution": "The crystal's structure or ground state is in some doubt; see the notes after the results.", "values": {"curie_temperature_K": 17, "mean_field_temperature_K": 32, "curie_weiss_temperature_K": 32, "model_keeps_the_order": true, "magnon_bandwidth_meV": 15, "spin_wave_stiffness_meV_Å2": 21, "exchange_stiffness_pJ_per_m": 0.12, "mean_spins_with_what_they_induce_μB": {"Cr": 2.0}, "chief_couplings": [{"pair": "Cr–Cr", "distance_Å": 4.79, "neighbours": 2, "J_meV": 3.16}, {"pair": "Cr–Cr", "distance_Å": 5.07, "neighbours": 2, "J_meV": 0.42}, {"pair": "Cr–Cr", "distance_Å": 5.1, "neighbours": 2, "J_meV": 0.36}, {"pair": "Cr–Cr", "distance_Å": 6.18, "neighbours": 2, "J_meV": 0.04}, {"pair": "Cr–Cr", "distance_Å": 7.16, "neighbours": 2, "J_meV": 0.13}, {"pair": "Cr–Cr", "distance_Å": 8.01, "neighbours": 2, "J_meV": 0.09}]}, "structure": {"cell": {"a": 5.099, "b": 6.181, "c": 8.886, "beta": 87.1}, "sites": [["Na", "2a", 0.1706, 0, 0.3005], ["Cr", "2a", 0.2379, 0.1863, 0.8385], ["C", "2a", 0.3627, 0.201, 0.5801], ["P", "2a", 0.2897, 0.693, 0.9336], ["O", "2a", 0.1182, 0.1944, 0.6324], ["O", "2a", 0.1133, 0.7043, 0.0778], ["O", "2a", 0.2186, 0.5001, 0.8358], ["O", "2a", 0.2341, 0.8914, 0.8333], ["O", "2a", 0.4419, 0.192, 0.4487], ["O", "2a", 0.4209, 0.1852, 0.0288], ["O", "2a", 0.5202, 0.2148, 0.6966]], "relaxed_in": "r²SCAN+U (U = 1 eV on Cr)", "starting_structure": "a calculated one from the Materials Project"}, "ground_state": {"method": "r²SCAN+U", "program": "dft", "energy_above_hull_meV_per_atom": 80, "magnetic_order": "ferromagnetic", "kind_of_order_is_decided_in_this_method": false}, "notes_on_the_results": {"notes": ["They are fitted to E = −Σ J e·e over pairs of unit vectors, so a positive J favours parallel spins. There are 7 couplings, out to 8.0 Å, which take in those of longer bonds. Of the couplings, 1 is too small to tell from none, and taken as none. The fit has no separate term for one bond within that reach, at 8.01 Å, so its coupling is either missing or taken in by others. The fit misses the energies by 0.01 meV per spin, where those energies span 7.5 meV per spin.", "All of one atom's couplings add up to: Cr +8.40 meV.", "In the model this order is stable against every small turn, so no spiral, canting or other order lies lower.", "The magnons are from linear spin-wave theory without anisotropy. Their stiffness is the geometric mean of three principal values that run from 8.7 to 40 meV Å².", "The remaining notes are on the crystal's structure and ground state.", "The crystal's relaxation moved far from the starting structure.", "The magnetic order is undecided, since the lowest states are too close to rank with confidence.", "In our tests on oxides of tetravalent or pentavalent Cr, so narrow a gap in r²SCAN with a U was typically a quarter of HSE06's. So it may be several times too narrow, though the only one that we could set against measurement was too wide."]}, "run_times": {"this_property": ["r²SCAN+U single point, 16 runs (spin-polarised): from 18 s (22 atoms, 72 k-points) to 2.1 min (44 atoms, 36 k-points) on 16 vCPUs (Intel Xeon), summing to 14 min.", "UppASD, classical Heisenberg Monte Carlo temperature scan with the model's ground state and spin waves (2 spins and 12 couplings per cell, supercells of some thousands of spins): 19 s on 16 vCPUs (AMD EPYC).", "Together these used 3.8 vCPU-hours."]}}